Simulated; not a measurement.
{"formula": "CaH2P2O7", "space_group": "C2/c", "property": "doping limits", "method": {"name": "r²SCAN supercells of the charged native defects, at one k-point, corrected for their size, and set against HSE06's band edges", "program": "VASP 6.6.1, with our DFT code for the band edges and the permittivity, and pydefect 0.10.1 for the correction", "known_error": "Where two crystals' limits differed by 0.75 eV or more, the one with the lower value had reached the higher measured carrier density in 26 of 26 p-type pairs, mostly against three oxides, and 36 of 47 n-type ones, and in wide gaps the limits can be too hopeful by 0.7 eV or more."}, "notes": ["The limits are from vacancies of Ca, H, P and O; the vacancy of a whole P₂H₂O₇ ion; interstitial Ca, H, P and O; the antisites O on Ca, O on H, O on P, Ca on O, H on O, P on O, P on Ca, P on H, H on Ca and H on P. Of the sites of O, only three were calculated. Net charges are in brackets, with any spin. With its electrons paired, each is taken at its usual charges, or, if it has none, at growing charges of both signs, up to one that is too great for it, and beyond 4 only as far as its ions' full charges lead. Unpaired electrons are tried where one of those states has a level for them. A listed state needn't be the defect's stable one anywhere in the gap, and at a high charge may include carriers that the host traps beside it. No molecular ion was calculated as an interstitial. The supercell has 96 atoms, and its images lie 10.9 Å apart. There, at one mean-value k-point, away from Γ, VASP relaxed 130 defect structures with PBEsol, and then, with r²SCAN, each defect's best at each charge that it held. A relaxation stops, often at its first step in the second functional, once it is predicted to gain under 4 meV more in the first or 8 meV in the second, and that gain is counted. One that runs out of steps may have up to 50 meV left. The size correction (after Kumagai and Oba) uses a static permittivity of 5.0 to 7.0 by axis.", "A limit is the Fermi level at which the first of these native defects costs nothing, and says nothing of whether a dopant dissolves or is shallow.", "The remaining notes are on the crystal's structure and ground state.", "The gap in r²SCAN is typically 20 to 30% too narrow, by our tests."], "values": {"host_band_gap_eV": 7.7, "p_type_limit_above_valence_band_eV": null, "n_type_limit_below_conduction_band_eV": null, "growth_for_these_limits": "the best for each doping", "are_only_lower_bounds": true}, "structure": {"cell": {"a": 7.355, "b": 8.094, "c": 9.81, "beta": 100.97}, "sites": [["Ca", "4a", 0, 0, 0], ["H", "8f", 0.2138, 0.293, 0.1509], ["P", "8f", 0.1643, 0.3849, 0.6907], ["O", "4e", 0, 0.5252, 0.25], ["O", "8f", 0.0918, 0.24, 0.6049], ["O", "8f", 0.1949, 0.1728, 0.174], ["O", "8f", 0.2433, 0.0206, 0.8755]], "relaxed_in": "r²SCAN", "starting_structure": "a calculated one from the Materials Project"}, "ground_state": {"method": "r²SCAN", "program": "our DFT code", "energy_above_hull_meV_per_atom": 0, "magnetic_order": "none"}, "notes_on_the_results": {"notes": ["Aligned by the mean electrostatic potential, HSE06's valence-band top lies 0.83 eV below r²SCAN's, and its conduction-band bottom 0.35 eV above r²SCAN's, whose gap is 6.52 eV with the supercell's settings. HSE06 can make a gap this wide too narrow, and both limits too hopeful. In our tests the limits were up to 0.7 eV too hopeful in main-group oxides and nitrides, and the gaps fell shortest in salts, while those of titanates and a tantalate were about right. The chemical potentials are bounded by the crystal's competing phases, calculated in our DFT code with r²SCAN at 0 K, and by H₂ and O₂ at 1000 K and 1 bar, with free energies from CODATA and the NIST-JANAF tables. Any lower form of its own formula is ignored.", "p-type limit: not settled, since a calculation gave no energy for P on Ca (3+) and the atoms didn't settle around one form of the O vacancy (2+), which might pin first. The structures that did settle put it at 1.99 eV or more, counted from the valence-band top into the gap. With the Fermi level at that value, interstitial H (+) costs nothing. This is with chemical potentials, counted from the elements at 0 K, of −7.83 eV for Ca, −1.18 eV for H, −5.03 eV for P and −1.10 eV for O, in equilibrium with O₂ gas at 1000 K and 1 bar, solid CaP₂O₆ and solid CaH₂P₄O₁₂ from the Materials Project.", "In that growth, with the Fermi level at the valence-band top, the formation energies, in the order in which the donors would pin it, are −1.99 eV for interstitial H (+), −2.55 eV for the O vacancy (2+), −1.86 eV for interstitial Ca (2+), −2.50 eV for interstitial P (5+), −0.77 eV for the P₂H₂O₇ vacancy (2+), −1.12 eV for P on H (4+), −0.89 eV for interstitial P (4+, spin 1/2), 0.28 eV for P on H (3+, spin 1/2), 0.56 eV for P on O (5+), 0.50 eV for Ca on O (3+, spin 1/2), 0.69 eV for Ca on O (2+), 1.56 eV for P on O (4+, spin 1/2), 0.39 eV for H on O (+), 1.70 eV for P on O (3+), 4.49 eV for P on O (2+, spin 1/2), 2.50 eV for O on H (+), 4.07 eV for interstitial Ca (+, spin 1/2), 8.27 eV for O on P (2+, spin 1/2), 4.82 eV for the P₂H₂O₇ vacancy (+, spin 1/2), 5.78 eV for P on O (+), 6.24 eV for Ca on O (+, spin 1/2) and 9.01 eV for O on P (+). For Ca on O (4+), a lower form of P on O (5+), P on O (7+) and a lower form of P on H (4+) there is only a rough estimate from PBEsol, by which each would pin the Fermi level later. Interstitial H (+) has 2 O at 1.16 to 1.31 Å.", "n-type limit: not settled, since the whole cell rearranged around O on P (7−), which might pin first. The structures that did settle put it at 3.47 eV or more, counted from the conduction-band bottom into the gap. With the Fermi level at that value, the H vacancy (−) costs nothing. This is with chemical potentials, counted from the elements at 0 K, of −6.51 eV for Ca, −0.71 eV for H, −2.90 eV for P and −2.03 eV for O, in equilibrium with H₂ gas at 1000 K and 1 bar, solid CaP₂O₆ and solid Ca₂P₂O₇.", "In that growth, with the Fermi level at the conduction-band bottom, the formation energies, in the order in which the acceptors would pin it, are −3.47 eV for the H vacancy (−), −5.41 eV for the Ca vacancy (2−), −4.97 eV for interstitial O (2−), −2.31 eV for H on Ca (−), −6.15 eV for O on H (3−), −5.30 eV for O on Ca (3−, spin 1/2), −3.12 eV for O on H (2−, spin 1/2), −6.03 eV for H on P (4−), −4.03 eV for H on P (3−, spin 1/2), −3.89 eV for O on P (4−, spin 1/2), −0.94 eV for interstitial H (−), −1.62 eV for O on Ca (2−), −0.37 eV for interstitial O (−, spin 1/2), −0.71 eV for O on P (3−), 2.32 eV for P on O (3−), 0.98 eV for O on H (−), 2.28 eV for O on P (2−, spin 1/2), 3.54 eV for P on O (2−, spin 1/2), 2.54 eV for O on Ca (−, spin 1/2), 5.54 eV for Ca on O (2−), 2.99 eV for P on O (−), 6.47 eV for Ca on O (−, spin 1/2) and 7.29 eV for O on P (−). Where a defect costs more at a greater charge, by these energies it never takes that charge with the Fermi level in the gap. For the Ca vacancy (−), the P vacancy (5−), O on Ca (4−), a lower form of O on H (−), a lower form of O on H (3−), a lower form of O on P (−), O on P (5−), a lower form of Ca on O (2−), Ca on O (4−), a lower form of H on P (4−) and a lower form of P on O (3−) there is only a rough estimate from PBEsol, by which each would pin the Fermi level later. Around the H vacancy (−), its nearest O (at first 1.01 Å away) moves about 0.35 Å outwards.", "The O vacancy (+), the P₂H₂O₇ vacancy (3+), O on H (3+), O on H (2+), O on P (3+) and P on O (6+) are left out, since each doesn't hold that charge here, and takes electrons from the valence band or from distant atoms. O on Ca (2+) and O on Ca (4+) are left out, since each gave no energy, so a limit may in truth lie deeper in the gap. Whether a defect holds a charge was tested only in PBEsol or r²SCAN, so a state that is left out might be held with the Fermi level between r²SCAN's band edge and HSE06's. One of the runs for P on O (7+) gave no usable energy, so a cheaper form may have been missed."]}, "run_times": {"this_property": ["Our DFT code, r²SCAN single point (24 atoms, 30 k-points): 14 s on 4 vCPUs (AMD EPYC).", "Our DFT code, HSE06 single point with band energies (24 atoms, 18 k-points, bands at 1 k-point): 42 s on 16 vCPUs (AMD EPYC).", "Our DFT code, r²SCAN single point with band energies (24 atoms, 75 k-points, bands at 4 k-points): 4 s on 16 vCPUs (AMD EPYC).", "Our DFT code, r²SCAN DFPT Γ-point phonons, permittivity and Born charges with their ground state (24 atoms, 30 k-points, further k-points of its own for the field's response): 35 s on 16 vCPUs (AMD EPYC).", "pydefect, finite-size charge corrections, 171 runs: 2 to 4 s each on 4 vCPUs, summing to 7.0 min.", "Our DFT code, r²SCAN DFPT permittivity and Born charges with their ground state (24 atoms, 30 k-points, further k-points of its own for the field's response): 14 s on 16 vCPUs (AMD EPYC).", "Our DFT code, RPA@r²SCAN dielectric matrix at one q-point with its ground state (24 atoms, 3 k-points, 1,196 empty bands, 150 eV screening cutoff): 40 s on 16 vCPUs (Intel Xeon).", "Our DFT code, DD-RSH-CAM single point (24 atoms, 18 k-points): 48 s on 16 vCPUs (Intel Xeon).", "Our DFT code, DD-RSH-CAM's screened stand-in single point with band energies (24 atoms, 18 k-points, bands at 1 k-point): 74 s on 16 vCPUs (Intel Xeon).", "Its runs, timed or not, include those on the perfect crystal, and any on an element, but not those behind its hull of competing phases."]}}